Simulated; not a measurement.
{"film": "amorphous In–Ga–Zn oxide (In:Ga:Zn = 1:3:6)", "defect": "a proton", "series": "Protons in whole cells of amorphous In–Ga–Zn oxides, from film to film", "method": "Plane-wave PAW DFT in our DFT code, at the one k-point (¼, ¼, ¼) and at the film's own fixed lattice. r²SCAN found the structures, with the middle of a smooth cutoff at 330 eV in the searches and then at 540 eV. HSE06, DD-PBE0 and HISS are single points at those structures, at 510 eV. DD-PBE0 has 1/ε∞ = 0.288 of exact exchange, by the film's calculated ε∞, and HISS is a double range-separated hybrid. An even number of electrons was relaxed without spin, and then tested for a lower magnetic state in r²SCAN, but not in the hybrids. \"HSE06, relaxed\" has each structure converged again in HSE06. The search alone was at the k-point (½, ½, ½). A site is named by the metals about its O in the perfect film. The proton was relaxed from three starts on every O, and from more on the lower ones, with no anneal of the film. The hydride was relaxed in holes throughout the cell, and again about the lowest. A minimum or a hop wasn't kept if its atoms that move over 0.5 Å are 20 or more, and form a chain across the cell, and so join their own images. A glass can relax for good when it's disturbed. So at low or limiting minima the defect was undone and the film relaxed, and any gain of over 0.05 eV was added back there, and at each minimum that is nearer to that film than to the first. That test can miss a gain, so a low site may still owe some of its depth to one. It can also find a gain that a form hadn't taken, which puts that form too high. At −1, H was also searched throughout the cell as a hydroxyl beside two electrons that metals trap, mostly by drawing two metals together as the O between them made way. That search was at (¼, ¼, ¼), and passed over any form whose undoing left the glass itself lower. Each such form has its own correction for images. It had no hops, so how fast it arises is unknown. The table's energies are r²SCAN single points at 540 eV on the search's structures. An O's lowest minimum may also be one that the search for hops came upon, and the low sites were searched hardest. The cell's lowest were relaxed again at 540 eV. A linear fit of ours, of the hybrids' energies to interatomic distances, then picked any further minima of charge +1 that a hybrid might put under the lowest, and up to three of those were converged too. One was passed over if it lay in another relaxed film, or if its own or a neighbour's undoing showed a gain in r²SCAN, or by that fit one of over half its depth in a hybrid. No value is the fit's. A formation energy has the Fermi level at the same method's conduction edge, with the atoms at rest, counts O from ½O₂ and H from ½H₂, and has Kumagai and Oba's correction for a charge's images, as the mean over the cell's converged structures at that charge. The level is the Fermi level at which the lowest forms that were found at the two charges tie, wherever they lie in the cell. It's counted from that edge, so one in the gap is negative. Lengths, charges and harmonic wavenumbers are r²SCAN's. In, Ga and Zn count as bonded to O within 2.65, 2.35 and 2.5 Å, and to H within 2.45, 2.2 and 2.25. A bond to O is broken or made if it passes that by 0.15 Å on both sides.", "film's_making": "The film is modelled by 8 cubic, periodic and stoichiometric cells of 154 atoms, with no surface and no hydrogen of their own. A learned potential cooled each from a melt, at 10 K/ps from 1,900 to 700 K, at no pressure. r²SCAN relaxed the cells to zero pressure, though a cube keeps a shear stress of about 1 GPa, and aged them: it put a vacancy (neutral, and +2) or a proton at each O, or a hydride beside each metal atom, relaxed, undid that and relaxed again, and kept any form that was over 0.04 eV lower with no O–O or metal–metal bond. A wider search can still find lower ones. A sputtered or ALD film isn't made so, and its structure may differ.", "known_errors": "In six cells of different compositions, r²SCAN's search for the proton went on with more starts at every O and about 70% more hops, which lowered the lowest site in one, by 0.06 eV. An anneal by a learned potential, of 32 ps at up to 900 K, then led to a deeper site in two, by 0.12 and 0.18 eV (9 and 15% of the long-range barrier), or in all six, by up to 0.5, if changes that span the cell count. None of those cells was of lowered density. Some of a site's depth in a hybrid may be a gain of the film's that r²SCAN lacks. The remaining tests were of defects at single sites in such films. Forms in five compositions were relaxed again in cells eight times as large, in r²SCAN at the lower cutoff and with no new search. Some bare vacancies then gave their electrons to the band, and fell by 0.4 to 1.5 eV (30% of r²SCAN's gap or more), so the small cell can hold forms that a film wouldn't. They were all three neutral ones whose filled level lay within 0.3 eV of the conduction edge, three of 13 from there to 0.7, and seven of nine at +1 within 0.6, but none of 13 deeper forms. With electrons kept at the defect, 39 levels moved by 0.05 eV (root mean square; 4% of that gap), and 81 formation energies by 0.06, but 20 others, in which more than five atoms move over 0.5 Å, by 0.18 (15%). At the same structures, 16 r²SCAN levels differed in VASP by 0.04 eV, and 40 formation energies by 0.07 (root mean squares; 3 and 5% of the gap). From each method's conduction edge, 29 levels lay on average 0.57 eV higher in r²SCAN than in the RPA with G₀W₀'s edge, and 0.40 higher in HSE06 (19 and 14% of G₀W₀'s gap). DD-PBE0's and HISS's differed from the RPA's by 2 and 5% of it (root mean squares), though their gaps are 17% wider. Those tests were made before the hydroxyl was searched at −1. With about twice the starts its energy stayed within 0.05 eV at 17 of 24 sites, fell at six, by up to 0.3 eV (about 25% of r²SCAN's gap), and rose at one, by 0.4. A site then also starts from the whole cell's other minima, which lowered about one in eight, by a median of 0.3 eV and up to 1.2. Others may be missed by as much. In cells eight times as large, 20 forms with two electrons trapped beside one H were relaxed again too. Five of the nine whose filled level lay over r²SCAN's conduction edge or within 0.3 eV of it gave them to the band, but none of 11 deeper ones. With their electrons kept, their levels moved by 0.05 eV (root mean square; 3% of r²SCAN's gap). With the hydroxyl, 13 r²SCAN levels differed in VASP by 0.02 eV (2% of the gap), and 11 lay on average 0.57 eV over the RPA's, HSE06's 0.36 over, DD-PBE0's 0.04 under and HISS's 0.06 over (19, 12, 1 and 2% of G₀W₀'s gap). The correction for images puts its whole charge at the H, which by a model of two point charges lowers its level by about 0.02 eV.", "lab_check": "We found no measured thermodynamic level or formation energy of this defect in an amorphous film, so those and their trends with composition are unchecked. r²SCAN and HSE06 make H a shallow donor in crystalline ZnO, In₂O₃ and β-Ga₂O₃, as H or muonium is observed to be, while DD-PBE0 and HISS put its (+1/−1) level 0.3 eV under β-Ga₂O₃'s conduction edge. In dense amorphous InGaZnO₄ each method makes the lowest H⁺ stabler than the lowest H⁻ up to the conduction edge, in all eight cells, and in HSE06 no neutral atom was stable at any of 58 sites, as measured carriers and muons imply. A hydroxyl beside two trapped electrons, which was searched after that check, is stabler than the cell's lowest H⁺ at the edge in one of them in DD-PBE0 and HISS, and in none in r²SCAN or HSE06. With no bar set, H⁻'s filled level there (at the 50 or so sites where it stood out from the valence band) was on average 27% shallower in HSE06 than a measured state that grows with H but may be OH's, and 3 to 6% deeper in HISS and DD-PBE0. Five of hydrogen's harmonic wavenumbers in crystalline ZnO and In₂O₃ were 5.3% from measured ones in r²SCAN (root mean square, with the stretches' anharmonicity taken out), which just misses our bar of 5%. HSE06's gap of amorphous InGaZnO₄ is 21% under measured ones, and DD-PBE0's and HISS's are 8 to 9% over.", "cell": {"name": "cell 6", "atoms": "In7 Ga21 Zn42 O84", "side_Å": 12.43, "film's_density_g/cm³": 5.44, "defects_per_cm³": "5e+20"}, "table_in_r²SCAN": {"columns": "the O and its metals; and at its lowest minimum, H's distances to that O and to the next in Å, the furthest move of an atom of the film in Å, and the energy. Energies are in eV, over the table's lowest.", "rows": ["70 GaZn2 1.040 1.52 1.0 0.30", "71 GaZn3 0.989 2.04 1.4 1.09", "72 GaZn2 0.976 2.34 0.3 0.48", "73 Ga2Zn2 0.984 1.68 0.9 1.08", "74 Zn4 0.970 2.32 1.9 0.36", "75 GaZn2 1.002 1.66 0.3 0.18", "76 Zn4 1.012 1.61 1.0 0.19", "77 InGaZn 0.971 2.78 0.5 1.00", "78 GaZn3 0.989 1.80 1.1 0.23", "79 In2GaZn 1.002 1.73 1.1 0.45", "80 InGaZn2 1.003 1.70 1.0 0.74", "81 GaZn2 1.010 1.63 1.1 0.12", "82 GaZn2 0.984 1.96 1.4 0.62", "83 Ga2Zn 1.017 1.64 0.5 0.91", "84 InGaZn 0.975 2.23 0.7 0.50", "85 Ga2Zn 1.005 1.79 0.9 0.95", "86 GaZn2 0.995 1.59 0.8 0.00", "87 InGa2 0.998 1.75 0.7 0.42", "88 Zn4 1.001 1.71 1.0 0.52", "89 InZn3 1.018 1.58 1.0 0.06", "90 In2Zn2 0.979 2.23 1.0 0.75", "91 InGaZn 0.981 2.08 0.6 0.58", "92 GaZn2 0.974 2.10 0.3 1.09", "93 In2Zn2 0.993 1.77 1.7 0.20", "94 InGa2Zn 0.992 1.75 0.8 1.03", "95 Zn4 0.971 2.28 0.9 0.58", "96 In3Zn 0.982 1.72 0.7 0.32", "97 Ga2Zn 0.980 2.09 0.4 0.58", "98 GaZn2 0.977 2.01 0.3 0.49", "99 GaZn2 0.979 2.14 0.3 0.46", "100 In2Zn2 0.968 2.27 1.0 0.02", "101 In2Zn2 1.001 1.62 0.7 1.04", "102 In2Zn2 0.970 2.43 0.7 0.38", "103 Ga2Zn2 1.030 1.48 0.8 0.49", "104 InGaZn2 1.034 1.55 0.9 0.77", "105 Ga2Zn 0.981 1.87 0.9 0.08", "106 GaZn2 0.999 1.67 1.6 0.24", "107 InGaZn2 0.981 2.07 0.8 0.55", "108 Zn4 0.973 2.17 1.1 0.67", "109 GaZn2 0.977 2.38 0.3 0.65", "110 Zn4 0.985 1.74 0.4 0.55", "111 Ga2Zn 1.000 1.60 0.9 0.17", "112 GaZn3 0.984 1.93 1.5 0.55", "113 GaZn3 1.000 1.69 1.1 0.39", "114 Ga2Zn 0.990 1.66 0.8 0.37", "115 Ga2Zn2 0.968 2.59 0.8 1.68", "116 GaZn2 0.989 1.69 1.3 0.13", "117 Zn4 0.989 1.92 0.9 0.73", "118 GaZn2 1.007 1.63 0.7 0.54", "119 Zn4 1.029 1.51 0.7 0.52", "120 GaZn2 0.980 1.70 0.6 0.49", "121 GaZn2 0.993 1.70 0.9 0.76", "122 InGaZn 0.985 1.70 0.5 0.08", "123 GaZn3 0.997 1.62 0.8 0.30", "124 GaZn2 1.019 1.52 1.0 0.36", "125 GaZn2 0.981 2.04 0.3 0.31", "126 GaZn2 0.973 2.28 0.9 0.22", "127 In2Zn2 0.971 1.94 0.7 0.87", "128 GaZn3 1.010 1.63 1.0 0.32", "129 GaZn2 0.976 1.99 0.6 0.13", "130 GaZn2 0.976 2.32 0.5 0.45", "131 GaZn3 0.969 2.01 0.8 1.16", "132 InGaZn 0.979 2.16 1.3 0.32", "133 Zn4 0.991 1.75 0.7 0.45", "134 InGaZn 0.987 1.78 0.2 0.35", "135 In2Zn2 0.994 1.88 1.0 0.86", "136 Ga2Zn2 0.982 2.33 0.6 1.45", "137 Ga2Zn2 0.982 1.80 1.9 0.02", "138 Ga3 0.974 2.12 0.6 1.09", "139 Ga2Zn2 1.022 1.71 0.8 1.34", "140 GaZn3 0.991 1.84 0.8 0.96", "141 GaZn2 1.000 1.68 1.1 0.46", "142 GaZn3 1.007 1.62 0.7 0.66", "143 Ga2Zn 0.988 2.00 0.8 1.17", "144 InGa2Zn 1.005 1.63 0.6 0.59", "145 InGa2 0.986 2.06 1.1 0.76", "147 InGa2Zn 0.987 1.92 0.7 1.74", "148 GaZn3 1.007 1.72 0.4 0.64", "149 GaZn3 0.988 1.79 1.0 0.25", "150 Ga2Zn 0.974 2.58 0.3 1.03", "151 InGaZn2 0.971 1.91 0.8 0.35", "152 InGaZn2 0.990 1.91 0.5 0.55", "153 InGaZn2 1.048 1.49 0.6 0.75"], "mean_eV": 0.58, "standard_deviation_eV": 0.37, "mean_by_metals_eV": {"GaZn2": "0.40 at 21 sites", "InGaZn": "0.47 at 6 sites", "Zn4": "0.51 at 9 sites", "In2Zn2": "0.59 at 7 sites", "GaZn3": "0.60 at 11 sites", "InGaZn2": "0.62 at 6 sites", "Ga2Zn": "0.66 at 8 sites", "Ga2Zn2": "1.01 at 6 sites", "InGa2Zn": "1.12 at 3 sites"}}, "O_on_which_no_minimum_was_kept": {"InZn3": 1}, "cell's_gap_eV": {"r²SCAN": 1.45, "HSE06": 2.62, "DD-PBE0": 3.69, "HISS": 3.51, "HSE06, relaxed": 2.67}, "lowest_at_charge_+1": [{"site": "O 86 (GaZn2)", "its_metals_in_the_perfect_film_(and_how_many_O_each_has)": "Ga at 1.85 Å (4 O), Zn at 1.89 Å (4 O), Zn at 1.92 Å (4 O)", "hydrogen_is": "a hydroxyl", "hydrogen": [{"nearest_O_Å": 0.994, "next_O_Å": 1.59, "between_those_O_Å": 2.57, "nearest_O's_metals": "Zn at 1.87 Å (4 O), Zn at 1.94 Å (4 O)", "Bader_charge_e": 0.62}], "H's_wavenumbers_cm⁻¹": [3076, 1214, 1016], "film's_change": {"furthest_move": "Ga by 0.82 Å", "move_over_0.5_Å": "1 Ga and 2 Zn", "bonds_broken": "1 Ga–O and 2 Zn–O", "bonds_made": "1 Ga–O and 3 Zn–O"}, "atoms_within_3.5_Å_xyz": "H 0.00 0.00 0.00; O -0.72 0.61 0.32; O 1.16 -0.76 -0.77; Zn -1.15 0.12 2.07; O -1.17 -1.61 -1.30; Zn -0.10 2.38 -0.17; Ga 0.10 -0.72 -2.36; Ga 2.50 0.41 -0.31; Zn 0.94 -2.48 0.04; O 1.80 1.95 0.46; Ga -2.66 -0.89 -0.48; O 0.03 -2.76 1.68; O -0.29 0.95 -3.13; O -2.87 -0.97 1.34", "formation_energy_eV": {"r²SCAN": -0.8, "HSE06": -0.66, "DD-PBE0": -0.25, "HISS": -0.42, "HSE06, relaxed": -0.63}}, {"site": "O 137 (Ga2Zn2)", "its_metals_in_the_perfect_film_(and_how_many_O_each_has)": "Ga at 1.88 Å (4 O), Ga at 1.95 Å (5 O), Zn at 1.97 Å (5 O), Zn at 2.28 Å (5 O)", "hydrogen_is": "a hydroxyl", "hydrogen": [{"nearest_O_Å": 0.981, "next_O_Å": 1.8, "between_those_O_Å": 2.74, "nearest_O's_metals": "Ga at 1.92 Å (4 O), Ga at 2.03 Å (5 O)", "Bader_charge_e": 0.62}], "H's_wavenumbers_cm⁻¹": [3399, 1158, 732], "film's_change": {"furthest_move": "Zn by 1.87 Å", "move_over_0.5_Å": "3 Zn, 8 O, 1 Ga and 1 In", "bonds_broken": "1 In–O, 3 Ga–O and 6 Zn–O", "bonds_made": "2 In–O, 3 Ga–O and 5 Zn–O"}, "atoms_within_3.5_Å_xyz": "H 0.00 0.00 0.00; O -0.10 -0.91 -0.35; O 0.64 1.37 0.97; Ga -0.42 -0.94 -2.25; Ga 0.70 -2.17 1.03; O 0.04 -1.05 2.38; Ga 0.07 0.77 2.67; Zn 2.56 1.15 0.90; O -0.85 0.69 -2.92; Zn -2.52 1.74 0.80; O -1.74 1.07 2.41; Ga 0.18 3.17 0.87; O 1.27 -1.29 -2.87; O 1.13 -3.23 -0.53; O -3.30 0.90 -0.65", "formation_energy_eV": {"r²SCAN": -0.78, "HSE06": -0.56, "DD-PBE0": -0.13, "HISS": -0.3, "HSE06, relaxed": -0.53}}, {"site": "O 100 (In2Zn2)", "its_metals_in_the_perfect_film_(and_how_many_O_each_has)": "Zn at 1.95 Å (4 O), Zn at 2.06 Å (4 O), In at 2.13 Å (5 O), In at 2.27 Å (5 O)", "hydrogen_is": "a hydroxyl", "hydrogen": [{"nearest_O_Å": 0.968, "next_O_Å": 2.25, "between_those_O_Å": 2.76, "nearest_O's_metals": "Zn at 2.00 Å (4 O), Zn at 2.09 Å (4 O), In at 2.24 Å (6 O)", "Bader_charge_e": 0.58}], "H's_wavenumbers_cm⁻¹": [3716, 868, 655], "film's_change": {"furthest_move": "In by 1.00 Å", "move_over_0.5_Å": "1 In", "bonds_broken": "1 In–O", "bonds_made": "3 In–O and 1 Ga–O"}, "atoms_within_3.5_Å_xyz": "H 0.00 0.00 0.00; O 0.94 -0.22 0.08; O -0.95 -1.03 -1.76; Zn 1.17 -0.99 -1.85; Zn 1.25 -1.90 1.10; In 1.88 1.68 0.81; O -0.15 2.45 1.03; In -2.53 -1.28 -0.26; O -2.79 0.80 0.11; O -1.55 -1.69 1.79; Zn -1.88 1.71 1.63; Ga -0.33 3.07 -0.71; O 1.64 2.58 -1.12; O -1.09 2.24 -2.14", "formation_energy_eV": {"r²SCAN": -0.78, "HSE06": -0.49, "DD-PBE0": -0.03, "HISS": -0.01, "HSE06, relaxed": -0.47}}], "lowest_H⁻_at_charge_−1,_from_148_starts": [{"hydrogen_is": "H on metal", "hydrogen": [{"nearest_O_Å": 2.355, "its_metals": "Zn at 1.57 Å (3 O), Zn at 1.88 Å (4 O)", "Bader_charge_e": -0.41}], "H's_wavenumbers_cm⁻¹": [1793, 781, 535], "film's_change": {"furthest_move": "Zn by 1.41 Å", "move_over_0.5_Å": "1 Zn", "bonds_broken": "1 Ga–O and 2 Zn–O", "bonds_made": "2 Zn–O"}, "atoms_within_3.5_Å_xyz": "H 0.00 0.00 0.00; Zn 0.09 -1.32 -0.85; Zn -0.18 1.63 -0.92; O -1.38 1.74 0.78; Zn -2.68 0.50 -0.32; O 0.88 -2.67 0.34; O 1.40 -0.65 -2.39; O -1.74 1.03 -2.01; O 1.19 1.15 2.32; O 1.73 1.91 -1.22; Ga -0.61 1.37 2.47; O -2.85 -1.29 0.32; O -0.97 -1.81 -2.41; Zn -0.72 -0.12 -3.23", "formation_energy_eV": {"r²SCAN": 0.74, "HSE06": 0.55, "DD-PBE0": 0.09, "HISS": 0.11, "HSE06, relaxed": 0.52}}, {"hydrogen_is": "H on metal", "hydrogen": [{"nearest_O_Å": 2.49, "its_metals": "Ga at 1.67 Å (4 O), Zn at 1.91 Å (4 O)", "Bader_charge_e": -0.46}], "H's_wavenumbers_cm⁻¹": [1554, 864, 612], "film's_change": {"furthest_move": "Zn by 0.69 Å", "move_over_0.5_Å": "1 Zn", "bonds_broken": "1 Zn–O", "bonds_made": "1 Zn–O"}, "atoms_within_3.5_Å_xyz": "H 0.00 0.00 0.00; Ga 0.39 1.53 0.53; Zn -1.06 -1.59 0.11; O -1.73 -0.78 -1.62; O -0.09 0.87 2.33; O -0.18 2.25 -1.21; O 0.22 -2.26 1.49; Zn 0.06 -1.60 -2.27; O 2.22 1.66 0.58; Zn -1.60 1.10 -2.13; Zn 0.74 -0.89 2.76; O 1.87 -2.10 -1.36; Zn -2.03 0.37 2.36; O -2.45 -1.46 1.61; O -2.82 1.52 1.04; O -0.53 -3.19 -1.12; Zn 2.10 -2.62 0.87", "formation_energy_eV": {"r²SCAN": 0.8, "HSE06": 0.65, "DD-PBE0": 0.18, "HISS": 0.23, "HSE06, relaxed": 0.62}}], "level_(+1/−1)_with_H⁻_alone_at_−1,_from_the_conduction_edge_eV": {"r²SCAN": 0.77, "HSE06": 0.61, "DD-PBE0": 0.17, "HISS": 0.26, "HSE06, relaxed": 0.58}, "methods_agree_on_its_sign": true, "lowest_hydroxyls_beside_two_trapped_electrons_at_charge_−1,_from_396_starts": [{"hydrogen_is": "a hydroxyl", "hydrogen": [{"nearest_O_Å": 0.987, "next_O_Å": 1.71, "between_those_O_Å": 2.63, "nearest_O's_metals": "Zn at 1.93 Å (4 O), Zn at 1.97 Å (4 O), In at 2.51 Å (4 O)", "Bader_charge_e": 0.61}], "trapped_electrons": {"of_the_highest_filled_level": "In with 4 O has 25% (and gains 0.78 e), Zn with 3 O has 17% (and gains 0.31 e)", "closest_of_those_metals": "In–Zn at 2.54 Å, against 3.00 in the perfect film"}, "H's_wavenumbers_cm⁻¹": [3284, 1060, 880], "film's_change": {"furthest_move": "O by 1.27 Å", "move_over_0.5_Å": "4 O and 2 Zn", "bonds_broken": "1 In–O and 3 Zn–O", "bonds_made": "1 Ga–O and 3 Zn–O"}, "atoms_within_3.5_Å_xyz": "H 0.00 0.00 0.00; O 0.02 -0.95 -0.27; O -0.71 1.56 0.04; Zn -1.28 -0.95 -1.69; Zn -0.12 1.85 -1.72; Zn 1.66 -1.90 0.27; O 1.05 -1.32 2.20; In -1.12 -1.88 1.76; Ga -0.14 2.32 1.58; O 2.06 1.59 1.08; O -0.44 0.34 -2.93; O -2.87 0.14 -1.29; O -2.27 -0.20 2.19; In -2.85 1.39 0.64; Zn 3.15 0.89 -0.46; O 2.38 0.79 -2.26; Ga 1.23 -0.31 -3.21", "formation_energy_eV": {"r²SCAN": 0.22, "HSE06": -0.11, "DD-PBE0": -0.55, "HISS": -0.41, "HSE06, relaxed": -0.13}}, {"hydrogen_is": "a hydroxyl", "hydrogen": [{"nearest_O_Å": 0.979, "next_O_Å": 2.02, "between_those_O_Å": 3.0, "nearest_O's_metals": "Zn at 1.91 Å (5 O), Zn at 2.04 Å (4 O), Zn at 2.32 Å (3 O)", "Bader_charge_e": 0.58}], "trapped_electrons": {"of_the_highest_filled_level": "Ga with 3 O has 22% (and gains 0.70 e), Zn with 3 O has 20% (and gains 0.41 e)", "closest_of_those_metals": "Ga–Zn at 2.35 Å, against 2.90 in the perfect film"}, "H's_wavenumbers_cm⁻¹": [3462, 998, 858], "film's_change": {"furthest_move": "O by 1.27 Å", "move_over_0.5_Å": "3 O, 1 Ga, 1 In and 2 Zn", "bonds_broken": "1 In–O, 2 Ga–O and 2 Zn–O", "bonds_made": "1 In–O and 2 Ga–O"}, "atoms_within_3.5_Å_xyz": "H 0.00 0.00 0.00; O 0.48 0.84 0.13; O -1.12 -1.67 -0.19; Zn 2.14 0.54 1.01; Zn 0.71 1.63 -1.74; Zn -1.07 1.43 1.77; Zn 0.72 -2.40 -0.30; Ga -2.14 1.59 -0.32; O 2.60 -1.17 0.07; O -1.26 1.83 -2.03; O -0.80 -0.20 2.91; Ga -2.39 -1.36 -1.49; In -1.48 -2.20 1.85; O 1.30 -2.05 -2.15; O 0.63 -2.62 1.80; O -3.22 0.17 -0.87; Ga 2.71 -0.90 -1.80; O 2.26 0.77 -2.40", "formation_energy_eV": {"r²SCAN": 0.49, "HSE06": 0.27, "DD-PBE0": -0.18, "HISS": -0.08, "HSE06, relaxed": 0.23}, "notes": ["The film doesn't go back once this form is undone, but in r²SCAN stays 0.34 eV over where it began, which could hide a gain of its own."]}, {"hydrogen_is": "a hydroxyl", "hydrogen": [{"nearest_O_Å": 0.975, "next_O_Å": 1.85, "between_those_O_Å": 2.77, "nearest_O's_metals": "Ga at 1.87 Å (4 O), Zn at 2.13 Å (5 O), In at 2.61 Å (4 O)", "Bader_charge_e": 0.6}], "trapped_electrons": {"of_the_highest_filled_level": "In with 4 O has 20% (and gains 0.69 e), Zn with 3 O has 19% (and gains 0.44 e)", "closest_of_those_metals": "In–Zn at 2.52 Å, against 3.20 in the perfect film"}, "H's_wavenumbers_cm⁻¹": [3502, 1013, 783], "film's_change": {"furthest_move": "O by 1.45 Å", "move_over_0.5_Å": "3 O, 1 Zn and 1 In", "bonds_broken": "1 In–O and 3 Zn–O", "bonds_made": "1 Ga–O and 3 Zn–O"}, "atoms_within_3.5_Å_xyz": "H 0.00 0.00 0.00; O -0.03 -0.97 0.13; O -0.44 1.77 0.28; Ga -1.49 -1.42 1.21; O 0.83 -0.35 -2.32; Zn -2.09 0.99 -1.01; Zn 1.49 -1.79 -1.10; Zn 1.57 1.82 0.93; In -1.17 -1.02 -2.21; Ga -0.97 1.53 2.06; O -2.21 0.18 1.78; O 3.00 0.80 0.24; O 0.82 1.27 2.78; O 2.32 -2.22 0.66; O -0.57 -2.27 2.51", "formation_energy_eV": {"r²SCAN": 0.48, "HSE06": 0.22, "DD-PBE0": -0.21, "HISS": 0.03, "HSE06, relaxed": 0.18}, "notes": ["The film doesn't go back once this form is undone, but in r²SCAN stays 0.08 eV over where it began, which could hide a gain of its own."]}], "that_level_with_the_lower_of_H⁻_and_a_hydroxyl_beside_two_trapped_electrons_eV": {"r²SCAN": 0.51, "HSE06": 0.28, "DD-PBE0": -0.15, "HISS": 0.0, "HSE06, relaxed": 0.25}, "methods_agree_on_that_one's_sign": false, "notes": ["The defect was undone at 57 minima of charge +1, and the film gained under 0.05 eV at each."], "run_times": ["rough r²SCAN relaxations of a search, in our DFT code, 174 runs (154 to 155 atoms): 71 to 2,800 s each on 4 vCPUs (AMD EPYC, Intel Xeon).", "r²SCAN single points at the search's sites, with the search for lower states, in our DFT code, 4 runs (155 atoms): 39 to 125 s each on one H200.", "r²SCAN single points at the search's sites, with the search for lower states, in our DFT code (155 atoms): 10 s on one H100.", "r²SCAN relaxation and single point, in our DFT code, 9 runs (155 atoms): 12 to 23 s each on one H200.", "single points in HSE06, DD-PBE0, HISS, with the search for lower states, in our DFT code, 19 runs (154 to 155 atoms): 34 to 50 s each on one H200.", "HSE06 relaxation and single point, in our DFT code, 10 runs (154 to 155 atoms): 18 to 29 s each on one H200.", "r²SCAN relaxation and single point, in our DFT code, 7 runs (154 to 155 atoms): 124 to 962 s each on 8 vCPUs (AMD EPYC, Intel Xeon).", "rough r²SCAN relaxations of a search, in our DFT code (154 atoms): 48 s on 8 vCPUs (AMD EPYC).", "single points in r²SCAN, HSE06, DD-PBE0, HISS, with the search for lower states, in our DFT code (154 atoms): 112 s on one H200.", "single points in HSE06, with the search for lower states, in our DFT code (154 atoms): 38 s on one H200.", "the whole cell's rough r²SCAN force constants, by finite differences, in our DFT code, 16 runs (155 atoms): 96 to 145 s each on one H200.", "r²SCAN saddle search and single point, in our DFT code, 9 runs (155 atoms): 12 to 24 s each on one H200.", "HSE06 saddle search and single point, in our DFT code, 9 runs (155 atoms): 23 to 35 s each on one H200.", "the molecule H₂ in each method, in our DFT code (2 atoms): 46 s on one H200.", "r²SCAN saddle search and single point, in our DFT code (155 atoms): 287 s on 8 vCPUs (Intel Xeon).", "single points in HSE06, DD-PBE0, HISS, with the search for lower states, in our DFT code, 4 runs (155 atoms): 38 to 59 s each on one H100.", "HSE06 saddle search and single point, in our DFT code (155 atoms): 29 s on one H100.", "the whole cell's rough r²SCAN force constants, by finite differences, in our DFT code (155 atoms): 121 s on one H100.", "r²SCAN force constants by finite differences, in our DFT code, 9 runs (155 atoms): 9 to 20 s each on one H200.", "HSE06 relaxation and single point, in our DFT code, 3 runs (155 atoms): 22 to 43 s each on one H100.", "r²SCAN force constants by finite differences, in our DFT code, 3 runs (155 atoms): 445 to 640 s each on 8 vCPUs (Intel Xeon)."]}